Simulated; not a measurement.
{"formula": "Zr6FeTe2", "space_group": "P-62m", "property": "Raman spectrum", "method": {"name": "harmonic modes at Γ, from force constants by displacements in r²SCAN", "program": "The DFT code, with our own scripts for the modes and their symmetries", "known_error": "In our tests on 8 metals, half of 23 measured Raman lines were met within 2.1%, but three were 13 to 15% off."}, "notes": ["Only a few kinds of bond are examined in naming a mode's motion, so it may also stretch others.", "The lines' areas aren't calculated.", "The magnetic order has less symmetry than the atoms, and the modes are averaged over its domains, so any splitting that it causes is left out.", "Scattering by magnons is left out.", "The k-points can move a metal's low modes far: in our tests a denser mesh raised one by half in one metal, and made a large imaginary one real in another.", "The values leave out spin–orbit coupling.", "The remaining notes are on the crystal's structure and ground state.", "r²SCAN can give a metal moments that are too large, or that the real one lacks, and can choose the wrong order."], "caution": "Some of these results are doubtful; see the notes after them.", "structure": {"cell": {"a": 7.766, "c": 3.68}, "sites": [["Zr", "3f", 0.4074, 0, 0], ["Zr", "3g", 0.7603, 0, 0.5], ["Fe", "1a", 0, 0, 0], ["Te", "2d", "1/3", "2/3", 0.5]], "relaxed_in": "r²SCAN", "starting_structure": "a measured one from the Crystallography Open Database"}, "values": {"lines_allowed_by_symmetry": 10, "strongest_line_cm-1": null, "strongest_line_percent_of_area": null, "strongest_line_efficiency_1e-9_per_cm_per_sr": null, "total_efficiency_1e-9_per_cm_per_sr": null, "lines": [{"frequency_cm-1": 99, "symmetry": "E′", "kinetic_energy_and_motion": "Zr 60%, Te 40%"}, {"frequency_cm-1": 113, "symmetry": "E′", "kinetic_energy_and_motion": "Zr 44%, Fe 35%, Te 22%"}, {"frequency_cm-1": 127, "symmetry": "E″", "kinetic_energy_and_motion": "Zr 100%"}, {"frequency_cm-1": 130, "symmetry": "A1′", "kinetic_energy_and_motion": "Zr 100%"}, {"frequency_cm-1": 160, "symmetry": "E″", "kinetic_energy_and_motion": "Zr 100%"}, {"frequency_cm-1": 162, "symmetry": "E′", "kinetic_energy_and_motion": "Zr 68%, Te 28%"}, {"frequency_cm-1": 187, "symmetry": "E′", "kinetic_energy_and_motion": "Zr 47%, Te 41%; stretches Zr–Te"}, {"frequency_cm-1": 197, "symmetry": "E′", "kinetic_energy_and_motion": "Zr 46%, Fe 31%, Te 22%; stretches Zr–Te"}, {"frequency_cm-1": 204, "symmetry": "A1′", "kinetic_energy_and_motion": "Zr 100%"}, {"frequency_cm-1": 206, "symmetry": "E′", "kinetic_energy_and_motion": "Zr 71%, Te 17%; stretches Zr–Te"}], "optical_modes_by_where_symmetry_allows_them": {"Raman": "2A1′ + 2E″", "infrared": "3A2″", "Raman and infrared": "6E′", "neither Raman nor infrared": "A1″ + 2A2′"}}, "ground_state": {"method": "r²SCAN", "program": "dft", "energy_above_hull_meV_per_atom": 0, "magnetic_order": "ferromagnetic", "kind_of_order_is_decided_in_this_method": false}, "notes_on_the_results": {"notes": ["In r²SCAN the crystal has no gap, so any laser would be in resonance.", "A separate calculation of its harmonic spectrum, by frozen waves, found no imaginary mode at its own wavevectors.", "The remaining notes are on the crystal's structure and ground state.", "The magnetic order is undecided, since an order that lay near or below parallel spins in rougher runs has no final run on this structure.", "A distortion to a lower symmetry shifts atoms by up to 0.07 Å, which is averaged out in the structure that is given."]}, "run_times": {"this_property": ["r²SCAN finite-difference Γ-point phonons with their ground state (18 atoms, 240 k-points, spin-polarised): 1.8 h on 16 vCPUs (AMD EPYC)."]}}